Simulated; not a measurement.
{"formula": "SiC", "space_group": "R3m", "property": "point defect", "of": {"defect": "interstitial Si"}, "method": {"name": "r²SCAN supercell at one k-point, searched from several starting structures in PBEsol, corrected for its size, and set against HSE06's band edges", "program": "VASP 6.6.1, with our DFT code for the band edges and the permittivity, and pydefect 0.10.1 for the correction", "known_error": "This sort of defect wasn't checked systematically, but donors' levels deeper than 0.1 eV were 0.4 eV from measured ones on average, and anion vacancies' 0.6 eV; formation energies were 0.5 eV off for Schottky and Frenkel pairs, nearly all in halides, and a like calculation of neutral oxygen vacancies was 0.8 eV off."}, "notes": ["Charges from +4 to 0 were calculated, in a supercell of 120 atoms whose images lie 10.7 Å apart. There, at one mean-value k-point, away from Γ, VASP relaxed 23 defect structures with PBEsol, and then, with r²SCAN, the best at each charge that the defect held. A relaxation stops, often at its first step in the second functional, once it is predicted to gain under 4 meV more in the first or 8 meV in the second, and that gain is counted. One that runs out of steps may have up to 50 meV left. The size correction (after Kumagai and Oba) uses a static permittivity of 9.8 to 10.3 by axis.", "The remaining notes are on the crystal's structure and ground state.", "The gap in r²SCAN is typically 20 to 30% too narrow, by our tests."], "caution": "Some of these results are doubtful; see the notes after them.", "values": {"host_band_gap_eV": 2.85, "stable_charges": [4, 2, 0], "further_charges_may_be_stable": true, "transition_levels": [{"charges": "+4/+2", "above_valence_band_eV": 1.19, "below_conduction_band_eV": 1.66}, {"charges": "+2/0", "above_valence_band_eV": 2.44, "below_conduction_band_eV": 0.42}], "formation_energy_with_fermi_level_at_valence_band_top_eV": {"+4": 2.53, "+3": 3.96, "+2": 4.92, "0": 9.79}, "formation_energy_with_fermi_level_in_mid_gap_eV": 7.77, "growth_for_these_energies": {"favours_the_defect": "most", "chemical_potentials_from_elements_at_0_K_eV": {"Si": 0.0}, "in_equilibrium_with": ["elemental Si"]}, "opposite_growth": {"chemical_potentials_from_elements_at_0_K_eV": {"Si": -0.6}, "in_equilibrium_with": ["elemental C"], "adds_to_formation_energy_eV": 0.6}, "capture_of_a_carrier": {"charge_before": 3, "captures": "hole", "zero_phonon_line_eV": 1.43, "relaxation_energy_eV": 1.67, "mean_phonon_energy_meV": null, "huang_rhys_factor": null, "classical_barrier_to_nonradiative_capture_eV": null, "emission_peak_if_radiative_eV": null, "emission_width_at_300_K_eV": null}}, "structure": {"cell": {"a": 3.078, "c": 37.775}, "sites": [["Si", "3a", 0, 0, 0], ["Si", "3a", 0, 0, 0.1334], ["Si", "3a", 0, 0, 0.2668], ["Si", "3a", 0, 0, 0.5334], ["Si", "3a", 0, 0, 0.7334], ["C", "3a", 0, 0, 0.05], ["C", "3a", 0, 0, 0.1833], ["C", "3a", 0, 0, 0.3167], ["C", "3a", 0, 0, 0.5835], ["C", "3a", 0, 0, 0.7835]], "relaxed_in": "r²SCAN", "starting_structure": "a calculated one from the Materials Project"}, "ground_state": {"method": "r²SCAN", "program": "our DFT code", "energy_above_hull_meV_per_atom": 0, "magnetic_order": "none"}, "notes_on_the_results": {"notes": ["Aligned by the mean electrostatic potential, HSE06's valence-band top lies 0.49 eV below r²SCAN's, and its conduction-band bottom 0.03 eV above r²SCAN's, whose gap is 2.34 eV with the supercell's settings. Unless it is said below, a deep level stays put while those edges move, so its depth changes by that edge's shift.", "The level (+4/+2) takes more than one electron at once (negative U), and there the charge +3 lies 0.24 eV higher. The level (+2/0) takes more than one electron at once (negative U), and there the charge +1 lies 0.22 eV higher by a hydrogen-like estimate.", "At a charge of +2, it has 3 C at 1.86 Å. At a charge of +4, it has 4 C at 1.83 Å. At a charge of 0, it has 3 C at 1.78 to 2.00 Å and 1 Si at 2.10 Å, and one Si atom has moved 1.1 Å away from it.", "At a charge of +3 the defect can capture a hole from the valence-band top, which frees 1.43 eV. The atoms then rearrange, by 35.4 amu^½ Å in mass-weighted distance, and give 1.67 eV to phonons, which is more than that, so it gives off no light. Of that relaxation, 0.09 eV is the correction for the cell's size, mostly for the ions' polarisation beyond it. The motion and its forces are only those within the cell. An atom moves by 1.5 Å or more, so that distance is too long if a like site lies nearer. By the forces that set off that motion, the phonons' mean energy is 33 meV, and so the Huang–Rhys factor is 50. The two states' parabolas cross 0.01 eV up, which is the classical barrier to capture without light. Any error in HSE06's gap passes into these energies. This capture is at the level (+4/+3), 1.43 eV above the valence-band top and 1.43 eV below the conduction-band bottom. That isn't among the levels above, since the state at a charge of +3 misses being stable by 0.24 eV where it comes nearest. In that state, with one unpaired electron and 44% of the atoms' spin on one Si, it has 3 C at 1.84 Å. One pair of parabolas doesn't describe so long a move, so the phonons' energy, the Huang–Rhys factor and the barrier can't be trusted. In our tests in GaN, this method's emission peaks were 0.15 to 0.9 eV too low.", "No run was made at a negative charge, since the search stops where PBEsol shows no level of the defect's own for more electrons, so such a state isn't ruled out.", "The size correction reaches 3.4 eV, so the energy at a charge of +4 and +3 is less sure. Each charge's spin was chosen in PBEsol, at a k-point that splits degenerate levels, so a higher one may be the true one. Only its likeliest places were calculated, so a lower one may have been missed. Only the nearest neighbours are listed, so longer bonds may be left out. HSE06 often makes so wide a gap too narrow, by a few tenths of an eV or, in the widest, by over 2 eV, so levels may lie further from one edge or both than is given, and one just inside the true gap may be missed. The edges' error also passes into the formation energies of charged states, and of those with a shallow or localised carrier.", "The remaining notes are on the crystal's structure and ground state.", "Another structure of this formula is level with the crystal within the error of its estimate. The estimate rests on a stored DFT result in VASP's r²SCAN, shifted by a fit to the scale of our DFT code's r²SCAN. Only the shift depends on a structure that a learned potential relaxed."]}, "run_times": {"this_property": ["Our DFT code, r²SCAN single point (10 atoms, 121 k-points): 5 s on 4 vCPUs (AMD EPYC).", "Our DFT code, HSE06 single point with band energies (10 atoms, 121 k-points, bands at 2 k-points): 2.6 min on 16 vCPUs (AMD EPYC).", "Our DFT code, r²SCAN single point with band energies (10 atoms, 200 k-points, bands at 4 k-points): 7 s on 4 vCPUs (AMD EPYC).", "Our DFT code, r²SCAN DFPT Γ-point phonons, permittivity and Born charges with their ground state (10 atoms, 121 k-points, 256-point k-mesh for the density and further k-points of its own for the field's response): 18 s on 16 vCPUs (AMD EPYC).", "pydefect, finite-size charge corrections, 23 runs: 2 s each on 4 vCPUs (Intel Xeon), summing to 46 s.", "Its runs, timed or not, include those on the perfect crystal, and any on an element, but not those behind its hull of competing phases."]}}